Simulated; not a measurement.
{"material": "amorphous La₅₆Al₂₇Hf₁₇ oxynitride with 23% N", "family": "amorphous high-κ oxides", "design": {"base": "La", "second": "Al", "second_percent": 27, "third": "Hf", "third_percent": 17, "fourth": null, "fourth_percent": 0, "nitrogen": 23}, "nominal_atomic_percent": {"Al": 11.15, "Hf": 7.02, "La": 23.13, "N": 13.5, "O": 45.2}, "method": "One cell of this glass, which learned potentials quenched from the melt and DFT then relaxed. One cell's values scatter about the glass's. Springs kept the hot anions from pairing. So fast a quench leaves more disorder than a real glass has, and the composition may really crystallise or unmix. VASP then calculated the cells in r²SCAN+rVV10 at one k-point, without spin. A cell counts as relaxed if no force is over 0.15 eV/Å. A learned potential proposes how the ions follow a strain or a field, and directions in which it slides are pinned. That can leave one cell's modulus a fifth too high. The moduli are Voigt's averages, an upper bound. Neighbours are counted within 1.32 times the cation's usual distance to its three nearest anions, and their means are over the cations. The mean bond length averages each kind of bond's median. The formation energy is from the elements' crystals and molecules, whose runs had their own cutoff and k-meshes, with no correction. The electrons' responses are plain r²SCAN's. The spectrum is of independent electrons on a finer mesh, with the empty bands raised by HSE06's shift. Tauc's line is fitted where α is 30,000 to 200,000 per cm, and no gap is given where it ends well below the cells' lowest transitions. The index is at 633 nm, from ε∞ in a finite field, with that spectrum's dispersion.", "check_against_measurements": {"summary": "Against measurements on dense films and bulk glasses of oxides and oxynitrides, this method's mean error, and its root-mean-square error in a change, were: density 1% low and 5% (45 cases); Young's modulus 18% low and 21% (29 cases); index 1% high and 3% (34 cases); dielectric constant κ 3% low and 37% (76 cases); Tauc gap 13% low and 23% (31 cases, and 1 with no value). Over amorphous materials of all sorts, they were 1% high and 2% for 50 bond lengths, and 1% high and 13% for 53 coordination numbers. No formation energy or thermal conductivity was compared.", "properties": {"density": {"bar": "met", "least_change_taken_as_resolved": "12%"}, "Young's modulus": {"bar": "missed, with an error in a change of 21% (23% among films), against a bar of 11% and 64% for predicting no change", "least_change_taken_as_resolved": "26%"}, "refractive index": {"bar": "missed, with an error in a change of 4.1% among films, against a bar of 3.5% and 19% for predicting no change", "least_change_taken_as_resolved": "7%"}, "dielectric constant κ": {"bar": "missed, with an error in a change of 37% (45% among films), against a bar of 15% and 90% for predicting no change", "least_change_taken_as_resolved": "57%"}, "Tauc gap": {"bar": "missed, with an error in a change of 23%, against a bar of 9% and 39% for predicting no change", "least_change_taken_as_resolved": "26%"}, "mean bond length": {"bar": "missed, with an error in a change of 2.7% among films, against a bar of 2% and 22% for predicting no change", "least_change_taken_as_resolved": "4%"}, "mean coordination number": {"bar": "missed, with an error in a change of 13% (15% among films), against a bar of 10% and 69% for predicting no change", "least_change_taken_as_resolved": "17%"}}}, "known_limit": "In the comparison with measurements, five of nine films with much La or Zr had a calculated κ of 1.6 to 1.8 times the measured one, though two of LaLuO₃ had a third too little. So a rise in κ that comes from adding either may not be real.", "atoms_in_the_cell": {"Al": 11, "Hf": 7, "La": 22, "N": 13, "O": 44}, "density_g_per_cm3": 6.122, "youngs_modulus_gpa": 87.463, "mean_coordination": 5.65, "mean_bond_length_angstrom": 2.322, "formation_energy_ev_per_atom": -3.064, "static_dielectric_constant": 24.586, "refractive_index": 2.116, "tauc_gap_ev": 3.908, "bulk_modulus_gpa": 82.128, "shear_modulus_gpa": 33.067, "electronic_dielectric_constant": 4.292, "hse06_gap_between_levels_at_gamma_ev": 3.754, "failures": [], "structure_from_the_learned_potential": {"cubic_cell_side_angstrom": 11.398, "positions_angstrom": {"Al": [[2.097, 7.362, 4.625], [10.116, 5.304, 8.335], [5.346, 2.88, 1.991], [5.788, 0.048, 4.026], [0.98, 3.302, 7.827], [6.43, 10.633, 1.113], [1.62, 9.686, 0.135], [7.049, 8.486, 2.417], [7.746, 0.699, 9.98], [4.26, 3.248, 6.761], [5.07, 1.361, 10.814]], "Hf": [[7.53, 7.086, 5.176], [1.494, 4.92, 5.866], [3.608, 2.68, 4.141], [4.924, 5.524, 3.205], [7.306, 4.656, 8.09], [6.68, 4.78, 0.239], [7.191, 7.759, 8.068]], "La": [[9.333, 5.773, 2.76], [7.292, 2.971, 4.686], [9.83, 9.763, 8.525], [4.042, 8.978, 3.03], [2.585, 8.59, 8.116], [4.989, 7.599, 10.68], [2.263, 11.181, 5.525], [8.994, 7.219, 10.999], [5.863, 10.962, 7.295], [10.278, 0.061, 0.403], [4.347, 6.017, 7.333], [8.754, 10.556, 4.75], [1.035, 6.889, 10.713], [11.176, 1.98, 3.605], [3.145, 4.044, 10.099], [1.673, 0.709, 9.03], [10.76, 7.603, 6.251], [9.56, 1.885, 7.493], [11.364, 8.835, 2.744], [2.555, 0.978, 1.367], [10.446, 3.603, 11.224], [1.527, 5.034, 2.394]], "N": [[8.943, 6.584, 7.751], [4.603, 4.306, 5.113], [1.696, 9.093, 4.583], [6.8, 10.316, 2.928], [7.405, 8.917, 6.451], [6.241, 7.259, 3.591], [5.303, 1.665, 3.327], [6.605, 5.811, 9.807], [2.653, 3.975, 7.392], [3.243, 6.714, 3.359], [11.324, 4.669, 7.096], [3.721, 3.737, 2.331], [8.594, 5.127, 0.58]], "O": [[5.106, 8.212, 8.311], [3.183, 6.33, 9.469], [6.528, 4.131, 2.467], [5.919, 8.877, 1.004], [7.848, 8.744, 9.653], [0.204, 1.763, 1.251], [8.594, 8.009, 1.726], [5.288, 3.914, 8.072], [2.697, 8.802, 10.503], [5.257, 5.984, 1.015], [10.395, 9.951, 6.327], [10.692, 3.956, 2.511], [1.387, 11.328, 11.131], [6.055, 0.921, 9.489], [0.632, 1.737, 7.057], [9.087, 3.929, 8.815], [9.355, 1.639, 5.05], [1.556, 4.783, 0.105], [2.215, 9.814, 1.765], [3.405, 1.743, 10.489], [3.989, 1.68, 6.056], [3.181, 10.715, 7.699], [4.976, 0.169, 0.703], [5.71, 2.863, 0.208], [2.362, 6.79, 6.314], [1.596, 3.583, 4.414], [2.156, 1.153, 3.643], [0.01, 6.753, 1.569], [10.85, 0.14, 9.274], [11.334, 9.101, 0.154], [6.818, 0.43, 5.433], [0.598, 6.332, 4.492], [6.542, 6.119, 6.786], [8.206, 5.218, 4.732], [7.546, 3.043, 6.903], [9.006, 1.805, 10.576], [7.747, 11.076, 0.043], [10.679, 5.734, 9.953], [8.182, 0.131, 8.322], [10.375, 10.953, 2.849], [0.939, 2.987, 9.533], [4.429, 10.512, 4.722], [0.385, 8.216, 8.442], [9.287, 7.896, 4.423]]}}, "structure_relaxed_by_dft": {"cubic_cell_side_angstrom": 11.418, "positions_angstrom": {"Al": [[2.113, 7.37, 4.638], [10.143, 5.303, 8.368], [5.361, 2.883, 1.996], [5.803, 0.05, 4.025], [0.988, 3.328, 7.838], [6.432, 10.648, 1.115], [1.648, 9.715, 0.134], [7.05, 8.502, 2.413], [7.763, 0.683, 9.996], [4.284, 3.266, 6.765], [5.085, 1.351, 10.829]], "Hf": [[7.5, 7.111, 5.174], [1.521, 4.94, 5.889], [3.608, 2.681, 4.149], [4.93, 5.521, 3.216], [7.359, 4.704, 8.095], [6.676, 4.77, 0.228], [7.177, 7.801, 8.076]], "La": [[9.314, 5.769, 2.762], [7.281, 2.97, 4.703], [9.857, 9.785, 8.515], [4.057, 8.989, 3.068], [2.585, 8.606, 8.124], [4.964, 7.607, 10.728], [2.255, 11.199, 5.526], [8.99, 7.226, 11.021], [5.845, 11.011, 7.268], [10.315, 0.057, 0.396], [4.364, 6.013, 7.418], [8.79, 10.568, 4.766], [1.026, 6.899, 10.733], [11.195, 1.995, 3.606], [3.159, 4.043, 10.13], [1.68, 0.739, 9.055], [10.73, 7.555, 6.271], [9.578, 1.898, 7.512], [11.415, 8.845, 2.741], [2.574, 0.979, 1.366], [10.455, 3.621, 11.259], [1.517, 5.042, 2.401]], "N": [[8.915, 6.526, 7.765], [4.627, 4.31, 5.116], [1.733, 9.105, 4.603], [6.8, 10.327, 2.936], [7.418, 8.953, 6.459], [6.225, 7.277, 3.584], [5.314, 1.659, 3.318], [6.579, 5.809, 9.819], [2.674, 3.975, 7.414], [3.245, 6.712, 3.358], [11.366, 4.72, 7.12], [3.734, 3.735, 2.338], [8.599, 5.131, 0.566]], "O": [[5.12, 8.253, 8.344], [3.179, 6.339, 9.51], [6.539, 4.141, 2.457], [5.921, 8.892, 1.006], [7.889, 8.764, 9.649], [0.194, 1.765, 1.257], [8.591, 8.008, 1.727], [5.313, 3.93, 8.069], [2.7, 8.809, 10.515], [5.273, 5.992, 1.009], [10.443, 9.946, 6.318], [10.701, 3.971, 2.523], [1.401, 11.355, 11.156], [6.066, 0.896, 9.499], [0.622, 1.764, 7.07], [9.124, 3.925, 8.84], [9.378, 1.643, 5.039], [1.585, 4.805, 0.116], [2.24, 9.834, 1.768], [3.418, 1.741, 10.496], [4.032, 1.69, 6.064], [3.132, 10.745, 7.701], [4.976, 0.162, 0.698], [5.709, 2.856, 0.205], [2.418, 6.79, 6.314], [1.622, 3.602, 4.428], [2.16, 1.164, 3.651], [11.411, 6.755, 1.579], [10.884, 0.123, 9.295], [11.387, 9.124, 0.163], [6.839, 0.446, 5.427], [0.613, 6.347, 4.527], [6.536, 6.171, 6.793], [8.182, 5.248, 4.74], [7.577, 3.083, 6.909], [9.023, 1.792, 10.6], [7.757, 11.086, 0.044], [10.685, 5.754, 9.982], [8.209, 0.141, 8.332], [10.412, 10.953, 2.856], [0.931, 3.014, 9.545], [4.457, 10.541, 4.77], [0.381, 8.209, 8.442], [9.27, 7.905, 4.434]]}}, "run_times": ["melt and quench on the learned potential PET-MAD-S 1.6 (with VASP's single points, to correct its pressure), 6 runs (97 to 104 atoms): 5,162 to 8,750 s each on 4 vCPUs (AMD EPYC, Intel Xeon).", "r²SCAN+rVV10 relaxation in VASP, 6 runs (97 to 104 atoms): 359 to 2,083 s each on 16 vCPUs (AMD EPYC, Intel Xeon).", "r²SCAN response to a field in VASP, 4 runs (97 to 102 atoms): 2,865 to 5,089 s each on 16 vCPUs (AMD EPYC).", "r²SCAN+rVV10 force constants in VASP, 4 runs (97 to 102 atoms): 1,130 to 1,593 s each on 16 vCPUs (AMD EPYC, Intel Xeon).", "r²SCAN+rVV10 elastic constants in VASP, 6 runs (97 to 104 atoms): 1,346 to 2,719 s each on 16 vCPUs (AMD EPYC, Intel Xeon).", "HSE06 levels in VASP, 4 runs (97 to 102 atoms): 459 to 556 s each on 16 vCPUs (AMD EPYC, Intel Xeon).", "r²SCAN optical spectrum in VASP, 4 runs (97 to 102 atoms): 1,041 to 1,952 s each on 16 vCPUs (AMD EPYC)."]}